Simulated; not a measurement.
{"material": "amorphous SiO₂/largely crystalline HfO₂ with an oxide layer of 50% Al and 50% Y", "family": "dipole layers between amorphous silica and largely crystalline hafnia", "design": {"dopant": "Y", "codopant": "Al", "share": 50}, "added_cations_1e14_per_cm2": {"Al": 3.63, "Y": 3.63}, "method": "Learned potentials made this structure. NEP89 quenched the two films, and PET-MAD relaxed them, and then, with every mass set to 25 u, melted the middle of the stack at 5000 K, held it at 3200 K for 4.5 ps, cooled it to 1400 K in 9 ps and then to 100 K, and relaxed it. r²SCAN in our DFT code at 500 eV (PAW, Γ point, dipole correction) then relaxed it for up to 12 steps, towards 0.12 eV/Å. Atoms tagged 0 stayed where the potentials put them, and those tagged 2 moved as one body. The undoped stacks' and crystalline oxides' values were calculated beforehand in our DFT code, with the same PAW files. A threshold shift is the vacuum step of a blank, which is the same stack with a layer of HfO₂, less this stack's.", "check_against_measurements": {"summary": "This method missed its check against measured shifts twice. At first, against the stack with no layer, only three of La, Al, Y, Mg and Sc had the right sign, where four were asked. The blank was brought in after that, and Ti, Ta, Sr and three lanthanides were tried, the last with Y standing in for them in the melt. Differences between layers were then 0.32 V off (root mean square), where 0.25 was allowed and predicting no change gives 0.44. Against the blank, ten of the 11 shifts were too negative, and two of the three measured as positive weren't reproduced. The most negative shift was about twice the largest reported for it, and for the four new elements with negative measured shifts, differences were no better than predicting none. So the check supports a large change's direction, and not its size. Most measured doses are unknown, and two values are inferred from abstracts. The other elements, and the gap, thickness and energy, are unchecked.", "properties": {"threshold shift": {"bar": "missed, with differences between layers 0.32 V off, where 0.25 was allowed and predicting no change gives 0.44, and two of three measured positive shifts not reproduced", "least_change_taken_as_resolved": "0.75 V"}}}, "limits": "There is no silicon channel, gate metal or fixed charge, and the layer was put at the interface by hand. The potentials have no explicit long-range electrostatics. PET-MAD's energies favour large dipoles more than r²SCAN's do, so it probably exaggerates differences between layers. The slab's free faces can set its gap. The melt's height is fixed by an assumed volume for each oxide, which the added thickness mostly repeats.", "zero_of_the_shifts": "The blank only adds HfO₂ to HfO₂, which should shift nothing, yet its vacuum step lies 0.26 ± 0.05 V from that of the stack with no layer, for an unknown cause. So the zero of these shifts is unsure by about that much, and those from the blank were mostly more negative than the measured ones. This layer's mean shift is negative from the blank and positive from the stack with no layer, so the calculation doesn't show which way it moves a threshold.", "cells": 128, "threshold_shift_V": {"mean": -0.181, "standard_error": 0.07}, "added_thickness_angstrom": {"mean": 2.247, "standard_error": 0.023}, "slab_gap_r2SCAN_plus_HSE06_opening_eV": {"mean": 5.025, "standard_error": 0.042}, "energy_per_cation_from_crystalline_oxide_eV": {"mean": 0.143, "standard_error": 0.03}, "single_cells_shifts_V": [0.99, -1.25, 0.66, -0.04, -2.12, 1.1, -1.2, -1.74, -0.37, -0.59, -1.25, -0.96, -0.71, -0.8, -0.25, -0.01, -0.6, -0.01, -0.79, -0.03, -0.94, 0.05, 0.55, 1.04, -0.68, -0.92, -0.71, 0.02, -0.24, -0.05, 0.82, -1.08, 0.09, -1.4, -0.03, 0.36, -0.67, 0.02, 0.42, -0.6, 0.58, 0.32, 0.37, 0.36, 0.23, 0.97, 1.31, 0.86, 0.14, 0.41, -1.82, -0.65, -0.08, 0.95, -0.63, -0.01, -1.52, 0.23, 0.16, -1.1, -0.67, -0.91, 0.71, 0.2, -1.14, -0.57, 0.09, 0.15, -0.98, 0.14, -2.18, 0.82, 1.27, -0.71, -0.13, -0.78, 0.28, -0.78, -0.41, -0.8, -0.18, 1.33, -0.92, 0.1, -0.66, 0.37, -1.01, -0.03, 0.26, -1.51, 0.94, -0.34, 1.22, -1.78, -1.23, -0.3, -0.54, -0.43, 0.23, -1.61, -0.16, -1.1, 1.3, 0.52, 0.71, -0.01, 1.09, -0.95, 0.3, 0.09, 0.32, 0.23, -0.08, -0.93, 0.93, 0.39, -0.12, -0.94, 0.33, 0.73, -0.29, -0.38, 0.95, 0.96, 0.28, -0.78, -0.58, -0.6], "report": "Means over 128 cells, each ± its standard error. Learned potentials melted, quenched and relaxed them, and r²SCAN relaxed their middles further.\nThreshold shift from the blank: −0.18 ± 0.07 V. Single cells scatter by 0.79 V, with quartiles of −0.78, −0.06 and +0.34 V.\nThat is a dipole of −0.07 ± 0.03 D for each added cation, counted positive where the hafnia's side is positive.\nFrom the stack with no layer, the shift would be +0.08 ± 0.08 V. The check against measurements didn't settle which zero is better. The two zeros give opposite signs here.\nFormal ionic charges on the same atoms, with no electronic screening, would give −0.17 ± 0.28 V from the blank.\nIn 4 of the cells, HSE06 at fixed atoms moves the shift by +0.02 ± 0.02 V. That isn't included.\nMeasured with Al alone, in other stacks: +40 mV for each 10¹⁴/cm² (Suarez-Segovia et al., IEEE Electron Device Letters), and +0.12 V for 0.56 nm of its oxide (Zheng et al., IEEE Transactions on Electron Devices, 2022).\nMeasured with Y alone, in other stacks: −0.14 V for 0.1 nm of its oxide, and −0.22 V for 0.7 nm (Zheng et al., IEEE Transactions on Electron Devices, 2022).\nAl: effective coordination number 4.1, with Al–O bonds of 1.79 Å. Of its oxygens, 37% also bind Si and 57% Hf. Its depths have a standard deviation of 1.8 Å.\nY: effective coordination number 5.0, with Y–O bonds of 2.26 Å. Of its oxygens, 44% also bind Si and 56% Hf. Its depths have a standard deviation of 1.7 Å.\nAgainst the stack with no layer, Si–O–Si bridges change by −2.2 ± 0.2 a cell, and oxygens on just one Si by +4.5 ± 0.4. Against the blank, whose HfO₂ itself opens about two bridges, they change by −0.2 ± 0.2 and +0.4 ± 0.4.\nThickness added to the stack with no layer: +2.25 ± 0.02 Å. The melt was held 2.32 Å taller, by an assumed 32.0 Å³ for each added cation with its oxygen, so this thickness mostly repeats an input.\nGap of the whole slab: 5.02 ± 0.04 eV, against 5.09 in the blank. It is r²SCAN's mean of 3.99 eV, plus the 1.04 eV that HSE06 adds in 4 of the cells.\nIn r²SCAN the highest filled state lies 95% on O, with 25% in the two unmelted outer layers. In r²SCAN the lowest empty state lies 50% on Hf, 44% on O, with 69% in the two unmelted outer layers. A state's shares are as our DFT code divides it among the atoms, and another division would give other shares.\nEnergy to take in a cation from Al₂O₃ (space group 167, relaxed in r²SCAN in VASP) and Y₂O₃ (space group 206, relaxed in r²SCAN in VASP): +0.14 ± 0.03 eV. It includes what the fast quench leaves in the glass.\nr²SCAN's root mean square force on the melted atoms was 0.16 eV/Å before it relaxed them. The largest force left in a cell has a median of 0.10 eV/Å, and is at most 1.36.", "run_times": ["melt and quench of 2 cells with the learned potential PET-MAD, 64 runs (164 atoms): 1,967 to 5,320 s each on 4 vCPUs (AMD EPYC, Intel Xeon).", "r²SCAN relaxation in our DFT code, 128 runs (164 atoms): 101 to 835 s each on 16 vCPUs (AMD EPYC, Intel Xeon).", "HSE06 single point in our DFT code, 4 runs (164 atoms): 487 to 615 s each on 16 vCPUs (AMD EPYC)."]}